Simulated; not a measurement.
{"formula": "Ba4Cd3Tl", "space_group": "I4/mmm", "property": "Bader charges", "method": {"name": "r²SCAN, with Bader's analysis of the density", "program": "our DFT code", "known_error": "In our tests on over 100 crystals, our DFT code's and VASP's mean charges of an element differed by 0.01 e in the median, and by about 0.3 e at most, in perchlorates, where our DFT code's match a calculation with all the electrons."}, "notes": ["Sites are numbered by element in the order of the structure's list, and are given only where an element's atoms differ by 0.05 e or more.", "A Bader charge is not an oxidation state: in a salt it's usually smaller, and in an alloy it also counts how the atoms share the space.", "Our own script averages the atoms' charges, and gives any maximum of the density on a bond between two like atoms of a non-metal or metalloid to those atoms.", "Electrons between the atoms, as in an electride, count as an atom's unless the density has a maximum there.", "The values leave out spin–orbit coupling."], "values": {"mean_charges_e": {"Ba": 1.09, "Cd": -1.02, "Tl": -1.3}, "charges_of_unlike_sites_e": {"Cd1": -0.97, "Cd2": -1.04}, "mean_basin_volumes_Å3": {"Ba": 32.1, "Cd": 43.1, "Tl": 47.4}}, "structure": {"cell": {"a": 5.999, "c": 16.962}, "sites": [["Ba", "8g", 0, 0.5, 0.1248], ["Cd", "2a", 0, 0, 0], ["Cd", "4e", 0, 0, 0.2503], ["Tl", "2b", 0, 0, 0.5]], "relaxed_in": "r²SCAN", "starting_structure": "a calculated one from the Alexandria database"}, "ground_state": {"method": "r²SCAN", "program": "our DFT code", "energy_above_hull_meV_per_atom": 0, "magnetic_order": "none"}, "run_times": {"this_property": ["Our DFT code, r²SCAN single point with Bader charges (8 atoms, 288 k-points): 24 s on 4 vCPUs (Intel Xeon)."]}}